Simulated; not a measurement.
{"formula": "MnAu2", "space_group": "I4/mmm", "property": "plasma frequency and Fermi velocity", "method": {"name": "r²SCAN", "program": "The DFT code and BoltzTraP2 26.3.1", "known_error": "In our tests on 28 metals, its plasma frequencies missed the measured ones by 13% in the median and were mostly too high, most of all in the magnets Fe and FeSn, at 1.7 and 2.6 times the measured."}, "notes": ["BoltzTraP2 interpolated the bands from 338 irreducible k-points. The sums over the Fermi surface are at 300 K, without spin–orbit coupling. The plasma frequency is Drude's, unscreened. All electrons are taken to have one mean free path λ, which isn't calculated. Correlations that make electrons heavier are left out.", "These are the figures of the magnetic order that is given, and can change much with that order.", "The remaining notes are on the crystal's structure and ground state.", "r²SCAN can give a metal moments that are too large, or that the real one lacks, and can choose the wrong order.", "r²SCAN's large moments on Mn made several metals' volumes over 5% too large in our tests."], "caution": "The crystal's structure or ground state is in some doubt; see the notes after the results.", "structure": {"cell": {"a": 3.387, "c": 8.754}, "sites": [["Mn", "2a", 0, 0, 0], ["Au", "4e", 0, 0, 0.3396]], "relaxed_in": "r²SCAN", "starting_structure": "a calculated one from the Materials Project"}, "values": {"plasma_frequency_eV": 6.85, "rms_fermi_velocity_1e5_m_per_s": 9.63, "resistivity_times_mean_free_path_1e-16_ohm_m2": 11.2, "lowest_plasma_frequency_eV": 6.76, "highest_plasma_frequency_eV": 6.9, "resistivity_times_mean_free_path_along_best_axis_1e-16_ohm_m2": 10.9, "resistivity_times_mean_free_path_along_worst_axis_1e-16_ohm_m2": 11.7, "spin_polarisation_of_current_percent": 47}, "ground_state": {"method": "r²SCAN", "program": "dft", "energy_above_hull_meV_per_atom": 0, "magnetic_order": "ferromagnetic", "kind_of_order_is_decided_in_this_method": false}, "notes_on_the_results": {"notes": ["The plasma frequency is 6.90 eV in the ab plane and 6.76 along c, with a root mean square of 6.85.", "The resistivity times λ is 10.9 × 10⁻¹⁶ Ω m² in the ab plane and 11.7 along c, with a harmonic mean of 11.2.", "The mean plasma frequency is 5.87 eV for the majority spin and 3.53 eV for the minority spin, which add in squares. In these sums the two spins have 0.14 and 0.19 states per eV and atom, with root-mean-square velocities of 12.6 and 6.54 × 10⁵ m/s. With one relaxation time, the current's spin polarisation is 47%, in favour of the majority spin.", "The remaining notes are on the crystal's structure and ground state.", "The magnetic order is undecided, since the lowest states are too close to rank with confidence."]}, "run_times": {"this_property": ["r²SCAN single point with band energies (3 atoms, 4,608 k-points, bands at 153 k-points, spin-polarised): 65 s on 4 vCPUs (Intel Xeon).", "r²SCAN single point with band energies, 2 runs (3 atoms, 4,608 k-points, spin-polarised): 27 s (bands at 338 k-points) and 27 s (bands at 320 k-points) on 16 vCPUs (AMD EPYC).", "BoltzTraP2, band interpolation and Boltzmann transport, 2 runs (3 atoms, 5 bands): 10 s (338 irreducible k-points) and 12 s (153 irreducible k-points) on 4 vCPUs (Intel Xeon).", "Together these used 20 vCPU-minutes."]}}